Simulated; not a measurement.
{"formula": "Li2CaZrSe4", "space_group": "P2/m", "property": "band gap", "method": {"name": "HSE06, without phonons or spin–orbit coupling, but for the values that name the coupling", "program": "dft", "known_error": "In our tests on 150 semiconductors to which it gave 1 to 4 eV, HSE06 missed the measured gap by 0.3 eV on average, and was up to about 1 eV too narrow in ionic ones."}, "notes": ["The change that spin–orbit coupling makes to the gap is from HSE06 made self-consistent with it.", "In our tests on 16 gaps under 4 eV, HSE06 with the coupling was 0.2 eV narrower than measured on average, and it can be 1 eV narrower in an ionic crystal."], "values": {"band_gap_eV": 1.33, "gap_type": "direct", "valence_top_at": "Γ", "conduction_bottom_at": "Γ", "least_direct_gap_eV": 1.33, "band_gap_with_spin_orbit_eV": 1.2, "least_direct_gap_with_spin_orbit_eV": 1.2}, "structure": {"cell": {"a": 6.8, "b": 3.963, "c": 6.961, "beta": 109.07}, "sites": [["Li", "1a", 0, 0, 0], ["Li", "1f", 0, 0.5, 0.5], ["Ca", "1e", 0.5, 0.5, 0], ["Zr", "1g", 0.5, 0, 0.5], ["Se", "2m", 0.2504, 0, 0.7286], ["Se", "2n", 0.2548, 0.5, 0.2689]], "relaxed_in": "r²SCAN", "starting_structure": "a calculated one from the Alexandria database"}, "ground_state": {"method": "r²SCAN", "program": "dft", "energy_above_hull_meV_per_atom": 44, "band_gap_eV": 0.91, "magnetic_order": "none"}, "run_times": {"this_property": ["HSE06 single point with band energies, 2 runs (8 atoms): 9 s (54 k-points, bands at 3 k-points) and 10 s (96 k-points, bands at 2 k-points) on 16 vCPUs (AMD EPYC).", "r²SCAN+SOC single point with band energies (8 atoms, 80 k-points, with a search for the band edges over many further k-points): 13 s on 16 vCPUs (Intel Xeon).", "HSE06+SOC single point (8 atoms, 54 k-points): 35 s on 16 vCPUs (AMD EPYC).", "Together these used 18 vCPU-minutes."]}}